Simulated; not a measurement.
{"formula": "PdAuO2", "space_group": "C2/m", "property": "electric field gradients and quadrupole couplings", "method": {"name": "r²SCAN", "program": "dft", "known_error": "These runs use's own PAW data, which differ from the ground state's."}, "notes": ["The gradients are for atoms at rest. Vzz is the tensor's principal value of largest size. A coupling is the size of eQVzz/h, for the isotope's tabulated quadrupole moment Q (Stone, IAEA, INDC(NDS)-0833, 2021). A site's number counts its element's sites in the structure's order.", "Spin–orbit coupling is left out, which can move the gradients at and beside Au. In our tests it moved some heavy elements' by next to nothing, and Bi's in Bi₂Se₃ by over half."], "caution": "Some of these results are doubtful; see the notes after them.", "structure": {"cell": {"a": 12.44, "b": 3.043, "c": 6.188, "beta": 108.71}, "sites": [["Pd", "2a", 0, 0, 0], ["Pd", "2d", 0, 0.5, 0.5], ["Au", "4i", 0.2331, 0, 0.7858], ["O", "4i", 0.0601, 0, 0.7252], ["O", "4i", 0.4003, 0, 0.8366]], "relaxed_in": "r²SCAN", "starting_structure": "a calculated one from the Materials Project"}, "values": {"sites": {"Pd1": {"Vzz_1e21_V_per_m2": null}, "Pd2": {"Vzz_1e21_V_per_m2": null}, "Au": {"Vzz_1e21_V_per_m2": -23.7, "asymmetry": 0.03, "Vzz_axis": "towards a neighbouring O", "isotope": "197Au", "quadrupole_coupling_size_MHz": 313, "highest_NQR_line_MHz": 157}, "O1": {"Vzz_1e21_V_per_m2": 4.72, "asymmetry": 0.31, "isotope": "17O", "quadrupole_coupling_size_MHz": 2.92, "highest_NQR_line_MHz": 0.86}, "O2": {"Vzz_1e21_V_per_m2": -12.1, "asymmetry": 0.23, "isotope": "17O", "quadrupole_coupling_size_MHz": 7.52, "highest_NQR_line_MHz": 2.23}}}, "ground_state": {"method": "r²SCAN", "program": "dft", "energy_above_hull_meV_per_atom": 41, "magnetic_order": "none"}, "notes_on_the_results": {"notes": ["In 10²¹ V/m², Vzz comes out as +1.27 (asymmetry 0.57) at Pd1 and −20.6 (asymmetry 0.12) at Pd2. That isn't given as a value, since it's what is left of large parts that cancel, on which our codes have disagreed.", "By Löwdin's projections in the DFT code, Au's d orbitals hold 9.50 electrons, and dxy + dx²−y² − (dxz + dyz)/2 − dz² is +0.39, with z along the axis of Vzz. These counts move charge from anions to cations, so they compare only between sites with like neighbours, and to about 0.03 electron. A positive imbalance makes Vzz more positive, but uneven p orbitals, which aren't counted, often outweigh it.", "The gradient at Au is less sure than the known error says. Those of linear gold(I) were 11 to 38% too small, and those of square-planar gold(III) up to 1.9 mm/s off, most of all where the measured one is near zero.", "At O1 and O2, a coarser mesh of k-points may change the gradient by up to a quarter, or by 0.04 × 10²¹ V/m² where it is small.", "The remaining notes are on the crystal's structure and ground state.", "Learned potentials relaxed some other structures of this formula and put them higher, and DFT didn't calculate them, so one may still be lower.", "The ground state's bands, in r²SCAN, touch or overlap only slightly, and that functional can close a real gap.", "Spin–orbit coupling takes the ground state's density of states at the Fermi level from 0.10 to 0.13 per eV per atom."]}, "run_times": {"this_property": ["r²SCAN single point with electric field gradients (8 atoms, 3,900 k-points): 50 s on 16 vCPUs (Intel Xeon).", "r²SCAN single point with electric field gradients on a coarser k-mesh as a check (8 atoms, 1,800 k-points): 36 s on 4 vCPUs (Intel Xeon).", "r²SCAN single point (8 atoms, 864 k-points): 16 s on 16 vCPUs (AMD EPYC).", "Together these used 20 vCPU-minutes."]}}